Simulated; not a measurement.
{"formula": "LaPd4In2", "space_group": "I4/mmm", "property": "surface energy and work function", "of": {"face": "(0 0 1)", "terminations": ["2 In, with LaPd4 at 1.44 Å beneath it as cut", "LaPd4, with 2 In at 1.44 Å beneath it as cut"]}, "method": {"name": "r²SCAN on a slab", "program": "dft", "known_error": "In our r²SCAN tests, work functions were 0.2 eV too low on average and up to 0.7 (37 faces of 16 crystals), and five elements' mean surface energies within 21% of measurement; compounds' are untested."}, "notes": ["The surface stress is rough: in our test on one face of a metal, it went from 0.8 to 1.9 N/m with the mesh and the thickness.", "The cut breaks 17.0 La–Pd (3.47 Å), 17.0 Pd–In (2.86 Å), 8.5 Pd–Pd (3.03 Å) and 4.3 In–In (2.87 Å) bonds per nm², for the two new faces together.", "The slab's two sides differ, so its energy and stress are their means, and any pair of numbers is in the order of the terminations.", "The slab is bare and stoichiometric. A learned potential (PET-OMat) chose its cut and starting positions, from which r²SCAN relaxed it, with its middle held. A reconstruction may have been missed, and no other thickness was tried."], "structure": {"cell": {"a": 6.85, "c": 5.748}, "sites": [["La", "2a", 0, 0, 0], ["Pd", "8h", 0.2987, 0.2987, 0], ["In", "4d", 0, 0.5, 0.25]], "relaxed_in": "r²SCAN", "starting_structure": "a calculated one from the Alexandria database", "slab": {"atoms": 28, "thickness_A": 11.5, "surface_cell": {"a": 6.85, "b": 6.85, "gamma": 90.0}}}, "values": {"mean_surface_energy_J_per_m2": 1.18, "work_function_eV": [4.18, 3.93], "mean_tensile_surface_stress_averaged_over_directions_N_per_m": 0.6, "outer_atoms_move_out_from_slab_middle_A": [{"In": 0.04}, {"La": -0.26, "Pd": -0.19}]}, "ground_state": {"method": "r²SCAN", "program": "dft", "energy_above_hull_meV_per_atom": 0, "magnetic_order": "none"}, "notes_on_the_results": {"notes": ["Another cut of this face gives 1.15 J/m²."]}, "run_times": {"this_property": ["The learned potential PET-OMat, first guess at the structure, which DFT may not use (7 atoms): 8 s on 4 vCPUs (AMD EPYC).", "The learned potential PET-OMat, screening and relaxations of candidate slabs, 4 runs (at most 112 atoms): from 29 s (1 face) to 3.0 min (12 faces) on 16 vCPUs, summing to 5.3 min.", "r²SCAN relaxation in a fixed cell, 5 runs (cell with vacuum, 4 steps): from 24 s (28 atoms, 36 k-points) to 1.8 min (28 atoms, 49 k-points) on 16 vCPUs, summing to 5.7 min.", "r²SCAN single point, 7 runs: from 19 s (21 atoms, 100 k-points, cell with vacuum) to 83 s (56 atoms, 32 k-points, cell with vacuum) on 16 vCPUs (AMD EPYC), summing to 5.0 min.", "r²SCAN single point, 3 runs (7 atoms): from 68 s (1,400 k-points) to 73 s (1,472 k-points) on 4 vCPUs (Intel Xeon), summing to 3.6 min.", "Together these used 4.5 vCPU-hours.", "These runs were for 5 cuts of its faces together."]}}